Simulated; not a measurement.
{"formula": "Cr4RhPd", "space_group": "F-43m", "property": "altermagnetism and spin splitting", "method": {"name": "r²SCAN", "program": "dft", "known_error": "Its classing of a given order agreed with a second analysis for all 137 antiferromagnets in our tests, so it is as sure as the calculated order and structure."}, "notes": ["The remaining notes are on the crystal's structure and ground state.", "r²SCAN can give a metal moments that are too large, or that the real one lacks, and can choose the wrong order."], "caution": "The crystal's structure or ground state is in some doubt; see the notes after the results.", "structure": {"cell": {"a": 6.889}, "sites": [["Cr", "16e", 0.6246, 0.6246, 0.6246], ["Rh", "4a", 0, 0, 0], ["Pd", "4c", 0.25, 0.25, 0.25]], "relaxed_in": "r²SCAN", "starting_structure": "a calculated one from the Alexandria database"}, "values": {"is_altermagnet": false, "largest_spin_moment_within_a_sphere_μB": 2.44, "best_other_order_less_best_altermagnet_meV_per_magnetic_atom": -13}, "ground_state": {"method": "r²SCAN", "program": "dft", "energy_above_hull_meV_per_atom": 327, "magnetic_order": "antiferromagnetic"}, "notes_on_the_results": {"notes": ["In the calculated order, spins are opposed in 2/3 of the Cr–Cr pairs at 2.43 Å and in 2/3 at 2.44 Å. The real crystal's pattern can be another.", "It isn't an altermagnet, since a translation takes one spin's atoms to the other's, which makes the two spins' bands the same at every k-point. Of the orders that were searched, the best altermagnet lies 13 meV per Cr higher.", "The remaining notes are on the crystal's structure and ground state.", "In its magnetic order, a distortion strains the crystal by up to 2.0% and shifts atoms by up to 0.05 Å, which is averaged out in the structure that is given."]}}